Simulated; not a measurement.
{"formula": "Cr(OH)F", "space_group": "P2_12_12_1", "property": "band gap", "method": {"name": "HSE06, without phonons or spin–orbit coupling", "program": "dft", "known_error": "In our tests on 44 magnetic insulators of 3d metals, HSE06 missed the measured gap, mostly an edge of absorption, by 0.7 eV on average, and was usually too wide."}, "notes": ["Excitations within a partly filled d shell can absorb light far below this gap.", "Coordinates of k are in the reciprocal axes of the conventional cell.", "The remaining notes are on the crystal's structure and ground state.", "r²SCAN+U can choose the wrong magnetic order, or give one to a crystal that really has none."], "structure": {"cell": {"a": 4.7, "b": 5.176, "c": 6.37}, "sites": [["Cr", "4a", 0.2264, 0.0245, 0.1258], ["O", "4a", 0.0007, 0.3704, 0.1212], ["H", "4a", 0.1591, 0.4931, 0.1078], ["F", "4a", 0.0631, 0.3059, 0.6284]], "relaxed_in": "r²SCAN+U (U = 1 eV on Cr)", "starting_structure": "a calculated one from the Open Quantum Materials Database"}, "values": {"band_gap_eV": 3.71, "gap_type": "indirect", "valence_top_at": "zone-boundary point k = (0.5, 0, 0)", "conduction_bottom_at": "Γ", "least_direct_gap_eV": 3.83, "least_direct_gap_at": "Γ", "sizes_of_the_largest_moments_within_atomic_spheres_μB": {"Cr": 3.1}}, "ground_state": {"method": "r²SCAN+U", "program": "dft", "energy_above_hull_meV_per_atom": 109, "band_gap_eV": 2.11, "magnetic_order": "antiferromagnetic"}, "run_times": {"this_property": ["HSE06 single point with band energies (16 atoms, 54 k-points, bands at 7 k-points, spin-polarised): 28 s on 16 vCPUs (AMD EPYC)."]}}